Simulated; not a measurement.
{"formula": "Sr4Bi2O9", "space_group": "P2_1/c", "property": "point defect", "of": {"defect": "interstitial O"}, "method": {"name": "r²SCAN supercell at one k-point, searched from several starting structures in PBEsol, corrected for its size, and set against HSE06's band edges", "program": "VASP 6.6.1, with our DFT code for the band edges and the permittivity, and pydefect 0.10.1 for the correction"}, "notes": ["Charges from +2 to −2 were calculated, in a supercell of 120 atoms whose images lie 10.4 Å apart. There, at one mean-value k-point, away from Γ, VASP relaxed 16 defect structures with PBEsol, and then, with r²SCAN, the best at each charge that the defect held. A relaxation stops, often at its first step in the second functional, once it is predicted to gain under 4 meV more in the first or 8 meV in the second, and that gain is counted. One that runs out of steps may have up to 50 meV left. The size correction (after Kumagai and Oba) uses a static permittivity of 16 to 25 by axis.", "The remaining notes are on the crystal's structure and ground state.", "The gap in r²SCAN is typically 20 to 30% too narrow, by our tests."], "caution": "Some of these results are doubtful; see the notes after them.", "structure": {"cell": {"a": 8.45, "b": 6.124, "c": 19.716, "beta": 114.96}, "sites": [["Sr", "4e", 0.0718, 0.0525, 0.8293], ["Sr", "4e", 0.1592, 0.001, 0.6673], ["Sr", "4e", 0.2499, 0.5528, 0.0097], ["Sr", "4e", 0.4177, 0.0477, 0.1667], ["Bi", "2a", 0, 0, 0], ["Bi", "2b", 0.5, 0, 0], ["Bi", "4e", 0.3303, 0.5069, 0.8376], ["O", "4e", 0.0912, 0.2107, 0.5548], ["O", "4e", 0.143, 0.6637, 0.5986], ["O", "4e", 0.1518, 0.0513, 0.3792], ["O", "4e", 0.194, 0.1896, 0.2462], ["O", "4e", 0.2166, 0.7133, 0.2788], ["O", "4e", 0.2256, 0.5388, 0.4666], ["O", "4e", 0.4623, 0.0336, 0.6907], ["O", "4e", 0.4697, 0.2046, 0.9065], ["O", "4e", 0.4967, 0.7176, 0.9353]], "relaxed_in": "r²SCAN", "starting_structure": "a guess, made by putting other elements into another crystal's structure, and relaxing or resizing it with learned potentials"}, "values": {"host_band_gap_eV": 2.36, "stable_charges": [1, 0, -2], "further_charges_may_be_stable": true, "transition_levels": [{"charges": "+1/0", "above_valence_band_eV": 1.1, "below_conduction_band_eV": 1.26}, {"charges": "0/-2", "above_valence_band_eV": 2.34, "below_conduction_band_eV": 0.02}], "formation_energy_with_fermi_level_at_valence_band_top_eV": {"+1": 0.6, "0": 1.71, "-1": 4.19, "-2": 6.39}, "formation_energy_with_fermi_level_in_mid_gap_eV": 1.71, "growth_for_these_energies": {"chemical_potentials_from_elements_at_0_K_eV": {"O": -0.94}, "in_equilibrium_with": ["solid Sr₆Bi₂O₁₁ (structure by analogy)", "solid Sr₂Bi₂O₅ from the Materials Project"]}, "unpaired_electrons": {"+1": 1, "0": 0, "-2": 0}, "capture_of_a_carrier": {"charge_before": 1, "captures": "electron", "zero_phonon_line_eV": 1.26, "relaxation_energy_eV": 0.87, "mean_phonon_energy_meV": 51, "huang_rhys_factor": 16.9, "classical_barrier_to_nonradiative_capture_eV": 0.04, "emission_peak_if_radiative_eV": null, "emission_width_at_300_K_eV": null}}, "ground_state": {"method": "r²SCAN", "program": "our DFT code", "energy_above_hull_meV_per_atom": 0, "magnetic_order": "none"}, "notes_on_the_results": {"notes": ["Aligned by the mean electrostatic potential, HSE06's valence-band top lies 0.78 eV below r²SCAN's, and its conduction-band bottom 0.15 eV above r²SCAN's, whose gap is 1.43 eV with the supercell's settings. These values leave out spin–orbit coupling, which widens the ground state's gap by 0.03 eV. Unless it is said below, a deep level stays put while those edges move, so its depth changes by that edge's shift.", "The level (0/−2) takes more than one electron at once (negative U), and there the charge −1 lies 0.14 eV higher.", "At a charge of −2, it has 1 O at 1.48 Å. At a charge of 0, it has 1 O at 1.51 Å. At a charge of +1, with one unpaired electron and 79% of the atoms' spin on three O, it has 1 O at 1.38 Å. At a charge of +2, it has 1 O at 1.43 Å.", "By these energies the crystal can't form from O₂ at 1000 K and 1 bar (−1.10 eV for O), so the growth that needs the least of that gas is taken, whether or not it is the best. From its element at 0 K, whatever else that would form, it costs 0.94 eV less.", "At a charge of +1 the defect can capture an electron from the conduction-band bottom, which frees 1.26 eV. The atoms then move, by 3.8 amu^½ Å in mass-weighted distance, and give 0.87 eV to phonons, so the emission peaks at 0.39 eV. Of that relaxation, 0.21 eV is the correction for the cell's size, mostly for the ions' polarisation beyond it. The motion and its forces are only those within the cell. By the forces that set off that motion, the phonons' mean energy is 51 meV, and so the Huang–Rhys factor is 17. That makes the band 0.50 eV wide at half its height in the cold, and 0.57 eV at 300 K. The two states' parabolas cross 0.04 eV up, which is the classical barrier to capture without light. Any error in HSE06's gap passes into these energies. Stiff modes rule the phonons' mean energy, so the Huang–Rhys factor is a lower bound. By these energies so much of what the capture frees goes to phonons that it would hardly give light, so its peak and width are only for information. The electron is taken from its band's edge, though by this method it first traps itself in this crystal, by perhaps 0.38 eV, which would lower the zero-phonon line by as much. In our tests in GaN, this method's emission peaks were 0.15 to 0.9 eV too low.", "That near the conduction-band bottom, and at so high a charge, (0/−2) may not lie in the gap at all, given the error of the correction for the cell's size. Not every starting structure settled in the search for a distortion that traps a hole at a charge of −2, so a lower state at a charge of −1 may have been missed.", "At a charge of +2, but for the move of the valence-band top to HSE06's, holes are bound hardly more deeply than in the perfect crystal, if at all, and may lie on the host. So that charge isn't counted. Whether a charge more positive than +1 is stable isn't known, since that turns on an energy that this method can't give.", "These numbers aren't settled, and are only for information. With the Fermi level at the valence-band top, the formation energy came out at 0.13 eV at a charge of +2. Counted from the valence-band top, the runs put the level (+2/+1) at 0.48 eV.", "The level (0/−2) lies inside r²SCAN's own conduction band, and would leave the gap if it moved with that edge to HSE06's. By this method, the last electron at a charge of −2 is bound hardly more deeply, if at all, than one that traps itself in the perfect crystal, which gains perhaps 0.38 eV with its self-interaction avoided. So it may belong or pass to the host, and that charge may not be stable. Each charge's spin was chosen at a k-point that splits degenerate levels, and in PBEsol unless another came close there, so a higher one may be the true one. Only its likeliest places were calculated, so a lower one may have been missed. Only the nearest neighbours are listed, so longer bonds may be left out."], "on_the_method": {"known_error": "This sort of defect wasn't checked systematically, but donors' levels deeper than 0.1 eV were 0.4 eV from measured ones on average, and anion vacancies' 0.6 eV; formation energies were 0.5 eV off for Schottky and Frenkel pairs, nearly all in halides, and a like calculation of neutral oxygen vacancies was 0.8 eV off."}}, "run_times": {"this_property": ["Our DFT code, r²SCAN single point (60 atoms, 12 k-points): 12 s on 16 vCPUs (Intel Xeon).", "Our DFT code, HSE06 single point with band energies (60 atoms, 8 k-points, bands at 3 k-points): 4.8 min on 32 vCPUs (Intel Xeon).", "Our DFT code, r²SCAN single point with band energies (60 atoms, 30 k-points, bands at 4 k-points): 33 s on 16 vCPUs (Intel Xeon).", "Our DFT code, r²SCAN DFPT Γ-point phonons, permittivity and Born charges with their ground state (60 atoms, 24 k-points, further k-points of its own for the field's response): 22 min on 16 vCPUs (Intel Xeon).", "pydefect, finite-size charge corrections, 16 runs: 2 to 4 s each on 4 vCPUs, summing to 37 s.", "Its runs, timed or not, include those on the perfect crystal, and any on an element, but not those behind its hull of competing phases."]}}